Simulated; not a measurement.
{"property": "core-level binding energies and their shifts (XPS)", "surface": "bare amorphous Al₂O₃", "species": "GaMe3 (trimethylgallium), adsorbed whole. Its Ga is bonded to 1 O of the surface; 1 of its C is bonded to 1 Al of the surface.", "structure_from": "r²SCAN+rVV10 in our DFT code relaxed it, after a search with a learned potential. It's the lowest structure found in which the adsorbate stays whole, but the search also met a lower product of a reaction. In that functional it lies at -1.92 eV from the clean slab and the free adsorbate.", "series": ["Core levels after adsorption of the compounds MMe3 on bare amorphous Al₂O₃, changing the central atom M", "Core levels after adsorption of GaMe3 on bare Al₂O₃, changing its form and face", "Core levels after adsorption of GaMe3 on amorphous Al₂O₃, changing how the surface is ended"], "slab": "The slab was cut from a glass that the learned potential PET-MAD-S 1.6 quenched from the melt, and that r²SCAN+rVV10 relaxed to zero stress. Its lower part is held, and carries three split water molecules. That potential placed the water, and annealed the slab, and r²SCAN+rVV10 then chose among several forms. Here its cell has 36 Al, 57 O, 15 H, Ga and 3 C in all, on 1.11 nm², which makes 0.90 of the added species per nm². This is one patch of 1.1 nm² of one glass, whose sites differ from each other and from other patches'.", "definition": "A binding energy is the energy that takes one electron out of that atom's core shell, with the other electrons relaxed and the nuclei held, as in the main line of an X-ray photoelectron spectrum (XPS). It counts from the clean face's vacuum level, with the substrate's own lines held where they are on the clean face, as spectra are aligned in practice. A measured spectrum counts from the sample's Fermi level, and so lies several eV lower, so it's the distances between the lines here, the substrate's included, that compare with one. A shift is this line less the other, so that a positive one is a higher binding energy. Its initial-state part is the change in the depth of the shell's Kohn–Sham level without a hole, and its final-state part is the rest, which is negative where the hole is better screened. Satellites, multiplets and vibrations are left out.", "method": "Plane-wave PAW DFT in VASP 6.6.1, in r²SCAN, HSE06 and PBEsol, all on that one structure, with a cutoff of 450 eV, real-space projectors, Gaussian smearing of 0.05 eV, the Γ point, and the Coulomb kernel cut off across the vacuum. The PAW files are Al_GW, O, H, Ga_d and C. Each energy is the difference of two self-consistent total energies, with and without the hole (ΔSCF). The hole is spherical and has no spin, and the rest of the core is frozen. The runs have no spin. The electron leaves the slab. Our own classical correction turns the thin slab, with a hole in every cell, into a thick solid with one hole. It treats the hole as a charge in a layered dielectric (after Komsa and Pasquarello, Phys. Rev. Lett. 110, 095505, 2013), whose permittivity is the slab's own answer to a field in r²SCAN. With a hole the bands' fillings are held, with few or no empty bands, so VASP's warnings of too few bands and of their order are expected. The energy is minimised until a step gains under 3 meV, or for at most 16 steps (twice, if those still gain over 30), in PBEsol from the ground state's orbitals, and then in each other functional from the last one's. That aims at the state which grows out of the ground state, though where the hole pulls an empty level down, electrons can drift into it. Charges are Bader's, from critic2, and count the hole's own. They're only a rough guide to a shift, since a hole makes its atom's basin swell, and the border between two atoms of one element moves easily. So a species' gain of Bader electrons overstates what the hole draws from the slab, most of all where its atom is bonded to the surface. A bond here is a distance within about 0.4 Å of the sum of two covalent radii.", "scale": "The calculation gives only differences, so each functional is made to match one measured line of each element, which no shift depends on: Ga 2p3/2 at 1116.4 eV from the Fermi level in gallium (as given by the X-Ray Data Booklet), with HSE06 made to match r²SCAN on GaMe3 gas instead; C 1s at 290.84 eV in CH4 gas (as given by Wang and Chong, 2025); O 1s at 539.9 eV in H2O gas (as given by Ozaki et al., 2016); Al 2p3/2 at 72.7 eV from the Fermi level in aluminium (as given by Preobrajenski et al., 2021), with HSE06 made to match r²SCAN on AlCl3 gas instead. ", "known_errors": "Our lab check was on OH, water and small molecules on oxides, half of them on TiO₂. r²SCAN missed 14 measured shifts between two lines of one element in one sample by 0.30 eV on average, or 11% of their mean size (HSE06 by 0.31 eV and PBEsol by 0.29 eV), and by 1.1 at most, and had the right sign in 14 of the 14 of 0.2 eV or more. It missed 4 distances between lines of unlike elements by 0.34 eV on average, or 0.16% (HSE06 by 0.26 eV and PBEsol by 0.53 eV), and by 0.5 at most. That met our own marks. It had no case like this one, with such a species on this sort of substrate, so these values' errors may be larger. The scale of Ga and Al is set in a metallic crystal, and carries over to other materials less well. On such scales r²SCAN's binding energies of gases were off from measurements by -0.1 to +0.1 eV for Sn, -1.2 to -0.3 eV for Ti, -1.1 to -0.3 eV for Cr, +0.3 to +0.4 eV for Fe and +0.2 to +0.9 eV for Co (at most 0.3%), and no other element was tested. A distance between such a line and another element's has that error too, and shifts between like compounds should be surer. On the molecules by which we chose the PAW files, r²SCAN's shifts differed on average from those of all-electron PySCF, whose whole core relaxes, by 0.04 eV for Ga (2%; 4 molecules; 0.29 eV in the final-state part alone), 0.05 eV for C (1%; 10 molecules; 0.03 eV in the final-state part alone), 0.03 eV for O (2%; 8 molecules; 0.05 eV in the final-state part alone) and 0.15 eV for Al (6%; 6 molecules; 0.09 eV in the final-state part alone). In tests on a few insulators and semiconductors, a line moved by 0.03 eV on average and 0.16 at most with the holes twice as far apart, at the same coverage (21 holes, in PBEsol); by 0.03 eV on average and 0.10 at most with a thicker slab (9 holes, in PBEsol); by 0.01 eV on average and 0.08 at most with a finer k-mesh (15 holes, in PBEsol); by 0.03 eV on average and 0.13 at most with a cutoff of 600 eV and exact projectors (9 holes, in r²SCAN). Between our thin slabs of one compound, the distance of the substrate's own lines from each other varies by up to about 0.4 eV (0.7 in SrTiO₃). No shift of a surface species from a free molecule was checked against measurements, and such a one also has the error of the face's vacuum level. The lines are for this coverage, and include the field of the species in the other cells. In three PBEsol tests outside metals, a quarter of the coverage moved a line by 0.14 to 0.37 eV, or 14 to 27% of the species' change to the vacuum level. A line also depends on its structure: bonds 0.02 Å shorter moved one molecule's Hf 4f by 0.22 eV.", "doubts_on_the_structure": ["It counts as whole, but has 1 Ga–C bond stretched by over 18%, and so has gone part of the way to a reaction."], "substrate": {"about": "Its own lines are of a hole on one atom near the clean slab's middle, which is only 4 Å under its outermost atoms, moved by their initial-state shifts to the mean of that element's atoms there.", "binding_energy_eV": {"Al 2p3/2": {"r²SCAN": 80.01, "HSE06": 79.96, "PBEsol": 79.77}, "O 1s": {"r²SCAN": 536.87, "HSE06": 536.83, "PBEsol": 536.89}}, "standard_deviation_of_those_atoms'_levels_in_r²SCAN_eV": {"Al": 0.31, "O": 0.49}, "electronic_permittivity_in_the_slab's_middle_in_r²SCAN": 2.8, "change_of_the_vacuum_level_from_the_clean_face's_in_r²SCAN_eV": -0.69}, "lines": [{"line": "Ga 2p3/2", "atom": "Ga1", "which_is": "Ga in GaMe3, bonded to 2 C, and to O of the surface", "atoms_like_it_with_itself": 1, "bond_lengths_ang": {"C": [1.94, 1.95], "surface O": [1.91]}, "height_over_the_clean_face's_outermost_heavy_atom_ang": 1.9, "binding_energy_eV": {"r²SCAN": 1123.28, "HSE06": 1123.33, "PBEsol": 1123.12}, "shifts": [{"from": "free GaMe3's Ga bonded to 3 C", "eV": {"r²SCAN": 0.12, "HSE06": 0.18, "PBEsol": 0.04}, "initial-state_part_in_r²SCAN_eV": 0.87, "final-state_part_in_r²SCAN_eV": -0.75}], "in_r²SCAN": {"bader_charge_without_and_with_the_hole_e": [1.4, 1.68], "species'_gain_of_bader_electrons_with_the_hole": 0.16, "correction_for_the_hole's_images_already_included_eV": 3.11}}, {"line": "C 1s", "atom": "C2", "which_is": "C in GaMe3, bonded to 3 H, and to Al of the surface", "atoms_like_it_with_itself": 1, "bond_lengths_ang": {"H": [1.09, 1.1, 1.1], "surface Al": [2.03]}, "height_over_the_clean_face's_outermost_heavy_atom_ang": 1.8, "binding_energy_eV": {"r²SCAN": 289.69, "HSE06": 289.75, "PBEsol": 289.74}, "shifts": [{"from": "free GaMe3's C bonded to 3 H and Ga", "eV": {"r²SCAN": 0.11, "HSE06": 0.15, "PBEsol": 0.06}, "initial-state_part_in_r²SCAN_eV": 0.92, "final-state_part_in_r²SCAN_eV": -0.81}], "in_r²SCAN": {"bader_charge_without_and_with_the_hole_e": [-0.75, -1.35], "species'_gain_of_bader_electrons_with_the_hole": 0.14, "correction_for_the_hole's_images_already_included_eV": 3.1}}, {"line": "C 1s", "atom": "C3", "which_is": "C in GaMe3, bonded to 3 H and Ga", "atoms_like_it_with_itself": 2, "bond_lengths_ang": {"H": [1.09, 1.09, 1.09], "Ga": [1.94]}, "height_over_the_clean_face's_outermost_heavy_atom_ang": 2.4, "binding_energy_eV": {"r²SCAN": 289.68, "HSE06": 289.72, "PBEsol": 289.73}, "shifts": [{"from": "free GaMe3's C bonded to 3 H and Ga", "eV": {"r²SCAN": 0.11, "HSE06": 0.12, "PBEsol": 0.05}, "initial-state_part_in_r²SCAN_eV": 0.84, "final-state_part_in_r²SCAN_eV": -0.73}], "in_r²SCAN": {"bader_charge_without_and_with_the_hole_e": [-0.41, -1.22], "species'_gain_of_bader_electrons_with_the_hole": 0.09, "range_of_the_like_atoms'_initial-state_shifts_from_this_one_eV": [0.0, 0.15], "correction_for_the_hole's_images_already_included_eV": 3.18}}, {"line": "O 1s", "atom": "O4", "which_is": "surface O bonded to 2 Al, and to Ga of the species", "atoms_like_it_with_itself": 1, "bond_lengths_ang": {"Al": [1.78, 1.83], "species Ga": [1.91]}, "height_over_the_clean_face's_outermost_heavy_atom_ang": 0.0, "binding_energy_eV": {"r²SCAN": 536.47, "HSE06": 536.44, "PBEsol": 536.55}, "shifts": [{"from": "the substrate's own line", "eV": {"r²SCAN": -0.41, "HSE06": -0.39, "PBEsol": -0.34}, "initial-state_part_in_r²SCAN_eV": -0.26, "final-state_part_in_r²SCAN_eV": -0.15}], "in_r²SCAN": {"bader_charge_without_and_with_the_hole_e": [-1.55, -0.9], "correction_for_the_hole's_images_already_included_eV": 2.91}}, {"line": "Al 2p3/2", "atom": "Al5", "which_is": "surface Al bonded to 3 O, and to C of the species", "atoms_like_it_with_itself": 1, "bond_lengths_ang": {"O": [1.71, 1.78, 1.8], "species C": [2.03]}, "height_over_the_clean_face's_outermost_heavy_atom_ang": -0.1, "binding_energy_eV": {"r²SCAN": 79.26, "HSE06": 79.22, "PBEsol": 79.11}, "shifts": [{"from": "the substrate's own line", "eV": {"r²SCAN": -0.75, "HSE06": -0.75, "PBEsol": -0.66}, "initial-state_part_in_r²SCAN_eV": -0.85, "final-state_part_in_r²SCAN_eV": 0.1}], "in_r²SCAN": {"bader_charge_without_and_with_the_hole_e": [2.45, 2.81], "correction_for_the_hole's_images_already_included_eV": 2.89}}], "agreement_of_the_functionals": {"shifts_whose_sign_they_agree_on": 2, "shifts_whose_sign_they_disagree_on": 0, "other_shifts_within_0.1_eV_of_zero_in_one_or_more": 3, "their_mean_span": "0.09 eV, or 30% of the shifts' mean size"}, "clean_face's_top_atoms'_binding_energies_in_r²SCAN_eV": ["O bonded to 3 Al, 0.7 Å deep: 536.45", "O bonded to 3 Al, 1.3 Å deep: 537.56", "Al bonded to 4 O, 1.8 Å deep: 80.06", "O bonded to 2 Al, 1.2 Å deep: 535.84", "O bonded to 2 Al, 0.9 Å deep: 536.95", "Al bonded to 5 O, 0.9 Å deep: 79.80", "Al bonded to 5 O, 2.2 Å deep: 80.39", "Al bonded to 3 O, 0.5 Å deep: 79.98"], "structure": {"about": "In Å, with z along the outward normal. The atoms with lines are numbered, and the rest of the species and the slab's nearest atoms follow.", "cell_ang": [[10.363, 0.0, 0.0], [-0.074, 10.699, 0.0], [0.0, 0.0, 24.0]], "atoms": ["Ga1 0.00 0.00 0.00", "C2 2.38 -0.50 -0.05", "C3 0.13 1.87 0.50", "O4 0.08 -0.18 -1.90", "Al5 1.86 -0.14 -1.98", "C -0.94 -1.55 0.73", "H -1.98 -1.53 0.41", "H -0.92 -1.57 1.82", "H -0.49 -2.47 0.35", "H 1.88 -0.97 0.81", "H 2.92 0.36 0.34", "H 3.13 -1.27 -0.29", "H 0.76 2.41 -0.21", "H -0.86 2.33 0.49", "H 0.54 2.00 1.50", "O 2.78 1.16 -2.59", "O 2.40 -1.44 -3.10", "Al -0.98 -1.29 -2.88", "O -2.23 0.09 -3.10", "O 0.01 -2.75 -2.53", "O -0.14 -1.16 -4.46", "Al 4.07 -1.60 -3.56", "Al 1.23 -2.34 -4.07", "Al 4.35 1.39 -3.24", "O -0.13 2.07 -4.18", "Al -1.77 1.35 -4.14", "O 5.20 -0.27 -3.06", "O -0.10 4.68 -2.76", "O 1.79 0.34 -5.48"]}, "run_times": ["the ground state of a slab in VASP, in PBEsol and then r²SCAN and then HSE06, with its answer to a field (112 atoms): 622 s on 16 vCPUs (AMD EPYC).", "a core hole of a slab in VASP, in PBEsol and then r²SCAN and then HSE06, 5 runs (112 atoms): 424 to 770 s each on 16 vCPUs (AMD EPYC, Intel Xeon)."]}